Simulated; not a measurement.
{"series": "Ions by the loss of F from SiFₙCl, in the gas", "what_changes": "the number of F ligands, n", "about": "These values are gathered from the members' own records, and the series may have further members that aren't given here. A pair of members is compared in the methods that have both. The methods disagree on it if two put it in opposite orders, each by more than any stated margin, and it's otherwise too close to tell if one is within that margin. Signs are counted likewise. A percentage is null where the mean size is within the margin. Agreement between methods doesn't show that they're right.", "quantities": [{"quantity": "the threshold at 0 K of dissociative attachment, with the electron on what is lost, in eV", "methods_and_checks": ["A threshold is the least energy that an electron has to bring for the parts at rest, with no barrier or resonance calculated, and a negative one means that the step gives out energy. Single points in PySCF, in a triple-zeta basis with diffuse functions (quadruple zeta for CCSD(T)), on ωB97X-D3(BJ) structures, with a shared spin–orbit shift and, unless the value is vertical, zero-point energy. A member may never have been made. Each ion has the lowest form that any start reached. Other isomers weren't searched for, and may lie lower. Thresholds of attachment aren't checked against measurements."], "members": [{"member": "e⁻ + SiFCl → SiCl + F⁻", "ωB97M-V": 3.07, "PBE0-D3(BJ)": 2.91, "r²SCAN-D4": 2.96, "B2GP-PLYP-D3(BJ)": 2.92, "CCSD(T)": 3.0}, {"member": "e⁻ + SiF2Cl → SiFCl + F⁻", "ωB97M-V": 1.06, "PBE0-D3(BJ)": 1.37, "r²SCAN-D4": 1.57, "B2GP-PLYP-D3(BJ)": 1.25, "CCSD(T)": 1.24}, {"member": "e⁻ + SiF3Cl → SiF2Cl + F⁻", "ωB97M-V": 3.57, "PBE0-D3(BJ)": 3.4, "r²SCAN-D4": 3.44, "B2GP-PLYP-D3(BJ)": 3.47, "CCSD(T)": 3.63}], "agreement": {"margin": 0.05, "all methods": {"on_each_member's_sign": {"agree": 3, "disagree": 0}, "on_each_pair's_order": {"agree": 3, "disagree": 0}}, "PBE0-D3(BJ) against ωB97M-V": {"on_each_member's_sign": {"agree": 3, "disagree": 0}, "on_each_pair's_order": {"agree": 3, "disagree": 0}, "mean_difference": -0.00667, "mean_absolute_difference_as_percent_of_the_mean_size": 8.3, "mean_absolute_difference_in_changes_between_members_as_percent_of_their_mean_size": 19.1}, "r²SCAN-D4 against ωB97M-V": {"on_each_member's_sign": {"agree": 3, "disagree": 0}, "on_each_pair's_order": {"agree": 3, "disagree": 0}, "mean_difference": 0.09, "mean_absolute_difference_as_percent_of_the_mean_size": 9.7, "mean_absolute_difference_in_changes_between_members_as_percent_of_their_mean_size": 25.5}, "B2GP-PLYP-D3(BJ) against ωB97M-V": {"on_each_member's_sign": {"agree": 3, "disagree": 0}, "on_each_pair's_order": {"agree": 3, "disagree": 0}, "mean_difference": -0.02, "mean_absolute_difference_as_percent_of_the_mean_size": 5.7, "mean_absolute_difference_in_changes_between_members_as_percent_of_their_mean_size": 13.5}, "CCSD(T) against ωB97M-V": {"on_each_member's_sign": {"agree": 3, "disagree": 0}, "on_each_pair's_order": {"agree": 3, "disagree": 0}, "mean_difference": 0.0567, "mean_absolute_difference_as_percent_of_the_mean_size": 4.0, "mean_absolute_difference_in_changes_between_members_as_percent_of_their_mean_size": 10.0}}}, {"quantity": "the threshold at 0 K of dissociative ionisation, in eV", "methods_and_checks": ["A threshold is the least energy that an electron has to bring for the parts at rest, with no barrier or resonance calculated, and a negative one means that the step gives out energy. Single points in PySCF, in a triple-zeta basis with diffuse functions (quadruple zeta for CCSD(T)), on ωB97X-D3(BJ) structures, with a shared spin–orbit shift and, unless the value is vertical, zero-point energy. A member may never have been made. Each ion has the lowest form that any start reached. Other isomers weren't searched for, and may lie lower. The check that follows covers only the members that are marked as within it. On 16 measured thresholds of dissociative ionisation (of halomethanes, three hydrides and three carbonyls), ωB97M-V is off by a mean of 0.25 eV (2.1%), which passes the limit of 3% that was set beforehand, as do its trends."], "members": [{"member": "e⁻ + SiFCl → SiCl⁺ + F + 2 e⁻", "ωB97M-V": 13.53, "PBE0-D3(BJ)": 13.57, "r²SCAN-D4": 13.73, "B2GP-PLYP-D3(BJ)": 13.55, "CCSD(T)": 13.64}, {"member": "e⁻ + SiF2Cl → SiFCl⁺ + F + 2 e⁻", "ωB97M-V": 14.51, "PBE0-D3(BJ)": 14.55, "r²SCAN-D4": 14.67, "B2GP-PLYP-D3(BJ)": 14.59, "CCSD(T)": 14.7}, {"member": "e⁻ + SiF3Cl → SiF2Cl⁺ + F + 2 e⁻", "ωB97M-V": 15.35, "PBE0-D3(BJ)": 15.29, "r²SCAN-D4": 15.41, "B2GP-PLYP-D3(BJ)": 15.37, "CCSD(T)": 15.49}], "agreement": {"margin": 0.05, "all methods": {"on_each_member's_sign": {"agree": 3, "disagree": 0}, "on_each_pair's_order": {"agree": 3, "disagree": 0}}, "PBE0-D3(BJ) against ωB97M-V": {"on_each_member's_sign": {"agree": 3, "disagree": 0}, "on_each_pair's_order": {"agree": 3, "disagree": 0}, "mean_difference": 0.00667, "mean_absolute_difference_as_percent_of_the_mean_size": 0.3, "mean_absolute_difference_in_changes_between_members_as_percent_of_their_mean_size": 5.5}, "r²SCAN-D4 against ωB97M-V": {"on_each_member's_sign": {"agree": 3, "disagree": 0}, "on_each_pair's_order": {"agree": 3, "disagree": 0}, "mean_difference": 0.14, "mean_absolute_difference_as_percent_of_the_mean_size": 1.0, "mean_absolute_difference_in_changes_between_members_as_percent_of_their_mean_size": 7.7}, "B2GP-PLYP-D3(BJ) against ωB97M-V": {"on_each_member's_sign": {"agree": 3, "disagree": 0}, "on_each_pair's_order": {"agree": 3, "disagree": 0}, "mean_difference": 0.04, "mean_absolute_difference_as_percent_of_the_mean_size": 0.3, "mean_absolute_difference_in_changes_between_members_as_percent_of_their_mean_size": 3.3}, "CCSD(T) against ωB97M-V": {"on_each_member's_sign": {"agree": 3, "disagree": 0}, "on_each_pair's_order": {"agree": 3, "disagree": 0}, "mean_difference": 0.147, "mean_absolute_difference_as_percent_of_the_mean_size": 1.0, "mean_absolute_difference_in_changes_between_members_as_percent_of_their_mean_size": 4.4}}}, {"quantity": "the threshold at 0 K of dissociative attachment, with the electron on what remains, in eV", "methods_and_checks": ["A threshold is the least energy that an electron has to bring for the parts at rest, with no barrier or resonance calculated, and a negative one means that the step gives out energy. Single points in PySCF, in a triple-zeta basis with diffuse functions (quadruple zeta for CCSD(T)), on ωB97X-D3(BJ) structures, with a shared spin–orbit shift and, unless the value is vertical, zero-point energy. A member may never have been made. Each ion has the lowest form that any start reached. Other isomers weren't searched for, and may lie lower. Thresholds of attachment aren't checked against measurements."], "members": [{"member": "e⁻ + SiFCl → SiCl⁻ + F", "ωB97M-V": 5.3, "PBE0-D3(BJ)": 4.83, "r²SCAN-D4": 4.88, "B2GP-PLYP-D3(BJ)": 5.11, "CCSD(T)": 5.11}, {"member": "e⁻ + SiF2Cl → SiFCl⁻ + F", "ωB97M-V": 3.73, "PBE0-D3(BJ)": 3.69, "r²SCAN-D4": 3.91, "B2GP-PLYP-D3(BJ)": 3.85, "CCSD(T)": 3.85}, {"member": "e⁻ + SiF3Cl → SiF2Cl⁻ + F", "ωB97M-V": 4.14, "PBE0-D3(BJ)": 4.1, "r²SCAN-D4": 4.32, "B2GP-PLYP-D3(BJ)": 4.27, "CCSD(T)": 4.34}], "agreement": {"margin": 0.05, "all methods": {"on_each_member's_sign": {"agree": 3, "disagree": 0}, "on_each_pair's_order": {"agree": 3, "disagree": 0}}, "PBE0-D3(BJ) against ωB97M-V": {"on_each_member's_sign": {"agree": 3, "disagree": 0}, "on_each_pair's_order": {"agree": 3, "disagree": 0}, "mean_difference": -0.183, "mean_absolute_difference_as_percent_of_the_mean_size": 4.2, "mean_absolute_difference_in_changes_between_members_as_percent_of_their_mean_size": 27.4}, "r²SCAN-D4 against ωB97M-V": {"on_each_member's_sign": {"agree": 3, "disagree": 0}, "on_each_pair's_order": {"agree": 3, "disagree": 0}, "mean_difference": -0.02, "mean_absolute_difference_as_percent_of_the_mean_size": 5.9, "mean_absolute_difference_in_changes_between_members_as_percent_of_their_mean_size": 38.2}, "B2GP-PLYP-D3(BJ) against ωB97M-V": {"on_each_member's_sign": {"agree": 3, "disagree": 0}, "on_each_pair's_order": {"agree": 3, "disagree": 0}, "mean_difference": 0.02, "mean_absolute_difference_as_percent_of_the_mean_size": 3.3, "mean_absolute_difference_in_changes_between_members_as_percent_of_their_mean_size": 20.4}, "CCSD(T) against ωB97M-V": {"on_each_member's_sign": {"agree": 3, "disagree": 0}, "on_each_pair's_order": {"agree": 3, "disagree": 0}, "mean_difference": 0.0433, "mean_absolute_difference_as_percent_of_the_mean_size": 3.9, "mean_absolute_difference_in_changes_between_members_as_percent_of_their_mean_size": 24.8}}}]}